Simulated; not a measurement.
{"formula": "MnTi2Se6", "space_group": "C2/m", "property": "one free layer's structure and bands, and the energy to peel it off the crystal", "method": {"name": "r²SCAN+rVV10", "program": "dft", "known_error": "Layers with moments or a Hubbard U are all but untested against measurement, and in our tests of r²SCAN+rVV10 on others its exfoliation energies lay within the wide scatter of measurements for three crystals and 35% under the one measurement for a fourth, and of gapless layers only graphene has been compared, whose work function it put 0.3 eV too low."}, "notes": ["The layer's values leave out spin–orbit coupling.", "The free layer keeps the order of spins that it has within the crystal, and no other was tried.", "r²SCAN can give a metal moments that the real one lacks, so the layer's may be false, and so may the bands that it has with them.", "The shortest contact between the crystal's layers is Se–Se.", "The layer was relaxed with about 14 Å of vacuum between its images, keeping its symmetry, and wasn't tested for distortions or unstable vibrations. Its cell is converged to about 0.3% by its stress, with any steps made between relaxations in fixed cells.", "The space group and the ground state are the bulk crystal's, as are the sizes of the errors in the later notes, though their warnings about the method hold for the layer too.", "The remaining notes are on the crystal's structure and ground state.", "Without a U, r²SCAN+rVV10 can turn an insulating sulfide or selenide with moments into a metal, as r²SCAN did GaV₄S₈ in our tests, though most such metals had no gap in HSE06 either.", "r²SCAN+rVV10 can give a metal moments that are too large, or that the real one lacks, and can choose the wrong order."], "caution": "Some of these results are doubtful; see the notes after them.", "values": {"exfoliation_energy_meV_per_Å2": 20.6, "exfoliation_energy_meV_per_atom": 74, "exfoliation_energy_from_a_better_stacking_meV_per_Å2": 20.9, "layer_band_gap_eV": 0.0, "layer_band_overlap_eV": 0.21, "layer_work_function_eV": 5.38, "layer_magnetic_order": "ferromagnetic", "layer_net_moment_μB_per_formula_unit": 3.04, "layer_thickness_between_outermost_nuclei_Å": 3.08, "layer_strain_when_freed_percent": {"least": -0.3, "greatest": -0.1}, "layer_spacing_in_the_crystal_Å": 6.08, "shortest_contact_between_layers_Å": 3.65}, "structure": {"free_layer": {"layer_group_in_its_standard_setting": "c2/m11", "cell": {"a": 3.541, "b": 9.292, "gamma": 100.98}, "columns": ["element", "x", "y", "height_Å", "moment_within_its_sphere_μB"], "atoms": [["Mn", 0.0, 0.0, 0.0, 3.18], ["Ti", 0.3332, 0.6664, -0.007, 0.06], ["Ti", 0.6668, 0.3336, 0.007, 0.06], ["Se", 0.2216, 0.4433, -1.539, -0.01], ["Se", 0.8911, 0.7822, -1.496, -0.05], ["Se", 0.5528, 0.1057, -1.454, -0.09], ["Se", 0.4472, 0.8943, 1.454, -0.09], ["Se", 0.1089, 0.2178, 1.496, -0.05], ["Se", 0.7784, 0.5567, 1.539, -0.01]], "relaxed_in": "r²SCAN+rVV10"}, "bulk_crystal": {"cell": {"a": 13.556, "b": 3.545, "c": 8.638, "beta": 108.38}, "sites": [["Mn", "2a", 0, 0, 0], ["Ti", "4i", 0.3331, 0, 0.6655], ["Se", "4i", 0.0268, 0, 0.299], ["Se", "4i", 0.3065, 0, 0.3606], ["Se", "4i", 0.3663, 0, 0.9721]], "relaxed_in": "r²SCAN+rVV10", "starting_structure": "a calculated one from the Alexandria database"}}, "ground_state": {"method": "r²SCAN+rVV10", "program": "dft", "energy_above_hull_meV_per_atom": 16, "magnetic_order": "ferromagnetic", "kind_of_order_is_decided_in_this_method": false}, "notes_on_the_results": {"notes": ["By an estimate from runs of rigid layers, the crystal would gain 0.3 meV/Å² by sliding its layers to another stacking.", "The layer's bands overlap only slightly, and the method makes gaps too narrow, so the real layer may have one.", "The remaining notes are on the crystal's structure and ground state.", "The magnetic order is undecided, since the lowest states are too close to rank with confidence."]}, "run_times": {"this_property": ["r²SCAN+rVV10 single point, 10 runs (9 atoms, spin-polarised): from 20 s (96 k-points, cell with vacuum) to 89 s (1,056 k-points) on 16 vCPUs, summing to 11 min.", "r²SCAN+rVV10 relaxation in a fixed cell, 4 runs (9 atoms, 96 k-points, spin-polarised, cell with vacuum): from 27 s (4 steps) to 42 s (5 steps) on 16 vCPUs (AMD EPYC), summing to 2.2 min.", "r²SCAN+rVV10 single point with band energies, 2 runs (9 atoms, 96 k-points, spin-polarised, cell with vacuum): 26 s (bands at 24 k-points) and 33 s (bands at 114 k-points) on 16 vCPUs (AMD EPYC).", "Together these used 3.7 vCPU-hours."]}}